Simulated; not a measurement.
{"formula": "KCaTbBr6", "space_group": "P-31c", "property": "Bader charges", "method": {"name": "r²SCAN+rVV10, with Bader's analysis of the density", "program": "our DFT code", "known_error": "In our tests on ten compounds of lanthanides with 4f in the core, our DFT code's charge on the lanthanide was 0.03 to 0.08 e higher than VASP's, and no other element's differed by more."}, "notes": ["A Bader charge is not an oxidation state: in a salt it's usually smaller, and in an alloy it also counts how the atoms share the space.", "Our own script averages the atoms' charges, and gives any maximum of the density on a bond between two like atoms of a non-metal or metalloid to those atoms.", "The remaining notes are on the crystal's structure and ground state.", "Tb is calculated as trivalent, with its 4f electrons held in the core, so their moment and levels are left out. Its PAW file is pslibrary's, regenerated with an added f projector that was set by agreement with VASP.", "The gap in r²SCAN+rVV10 is usually too narrow, but the 4f levels that are left out, above all Pr's and Tb's, can really lie inside a wide gap, and make the real one narrower still."], "values": {"mean_charges_e": {"K": 0.86, "Ca": 1.56, "Tb": 2.04, "Br": -0.74}, "mean_basin_volumes_Å3": {"K": 22.2, "Ca": 13.7, "Tb": 16.4, "Br": 43.2}}, "structure": {"cell": {"a": 7.353, "c": 13.61}, "sites": [["K", "2b", 0, 0, 0], ["Ca", "2c", "1/3", "2/3", 0.25], ["Tb", "2d", "2/3", "1/3", 0.25], ["Br", "12i", 0.0078, 0.3714, 0.6309]], "relaxed_in": "r²SCAN+rVV10", "starting_structure": "a calculated one from the Alexandria database"}, "ground_state": {"method": "r²SCAN+rVV10", "program": "our DFT code", "energy_above_hull_meV_per_atom": 16, "magnetic_order_without_4f_moments": "none"}, "notes_on_the_results": {"notes": ["The basins leave out 2% of the cell, where the density is under 0.001 electrons per bohr³."]}, "run_times": {"this_property": ["Our DFT code, r²SCAN+rVV10 single point with Bader charges (18 atoms, 75 k-points): 45 s on 16 vCPUs (Intel Xeon)."]}}